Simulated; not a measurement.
{"formula": "Sr2NiF7", "space_group": "P2_1/c", "property": "effective masses", "method": {"name": "r²SCAN+U without spin–orbit coupling or phonons, as the bare bands' conductivity masses, averaged over each edge's carriers at 300 K", "program": "The DFT code and BoltzTraP2 26.3.1"}, "notes": ["A carrier's mass is the harmonic mean over directions.", "The distance to the next band is the least at one k-point, among the states within 0.1 eV of the edge.", "A density-of-states mass is that of one band with both spins which would hold as many carriers.", "The moments are held in their order, which a real crystal may have lost at 300 K. Another order, even of nearly the same energy, can halve or double a heavy mass.", "Values are capped at 50 mₑ. A heavier mass is only rough, and the interpolation's noise can make it far too light.", "These masses can depend strongly on the U, and with the same U two codes differed by a quarter in one of our tests. Real carriers in such a crystal may hop as small polarons, which are left out.", "Coordinates of k are in the reciprocal axes of the conventional cell.", "The remaining notes are on the crystal's structure and ground state.", "In our tests on five chlorides and bromides, the gap in r²SCAN with a U was up to 1.5 eV too narrow. We have tested no fluoride, whose gap may be several eV too narrow.", "r²SCAN+U can choose the wrong magnetic order, or give one to a crystal that really has none."], "caution": "Some of these results are doubtful; see the notes after them.", "values": {"electron_mass_mₑ": "over 50", "electron_masses_by_direction_mₑ": {"at 11° from the normal to the ab plane": 32, "along b": "over 50", "at 11° from a": "over 50"}, "electron_density_of_states_mass_mₑ": 16, "effective_density_of_conduction_states_at_300_K_per_cm3": 1.6e+21, "conduction_bottom_at": "near k = (0.03, 0, 0.4)", "distance_to_the_next_conduction_band_of_its_spin_eV": 0.0, "distance_to_the_conduction_bottom_of_the_other_spin_eV": 1.48, "hole_mass_mₑ": 7.2, "hole_masses_by_direction_mₑ": {"along a": 2.8, "along b": 20, "normal to the ab plane": "over 50"}, "hole_density_of_states_mass_mₑ": 8.0, "effective_density_of_valence_states_at_300_K_per_cm3": 5.6e+20, "valence_top_at": "Γ", "distance_to_the_next_valence_band_of_its_spin_eV": 0.0, "distance_to_the_valence_top_of_the_other_spin_eV": 0.58}, "structure": {"cell": {"a": 5.413, "b": 10.759, "c": 9.25, "beta": 92.78}, "sites": [["Sr", "4e", 0.2359, 0.0643, 0.1385], ["Sr", "4e", 0.2277, 0.6699, 0.0317], ["Ni", "4e", 0.2995, 0.1362, 0.7062], ["F", "4e", 0.0585, 0.2441, 0.7567], ["F", "4e", 0.0394, 0.4928, 0.1627], ["F", "4e", 0.1326, 0.6189, 0.5022], ["F", "4e", 0.2537, 0.1919, 0.5237], ["F", "4e", 0.3744, 0.0807, 0.8858], ["F", "4e", 0.4682, 0.5281, 0.858], ["F", "4e", 0.4524, 0.7271, 0.2678]], "relaxed_in": "r²SCAN+U (U = 2.4 eV on Ni)", "starting_structure": "a guess, made by putting other elements into another crystal's structure, and relaxing or resizing it with learned potentials"}, "ground_state": {"method": "r²SCAN+U", "program": "dft", "energy_above_hull_meV_per_atom": 1, "magnetic_order": "ferromagnetic", "kind_of_order_is_decided_in_this_method": false}, "notes_on_the_results": {"notes": ["Electrons, whose edge lies at a point near k = (0.03, 0, 0.4): 32.3 mₑ at 11° from the normal to the ab plane, 80 along b and 87 at 11° from a, with a harmonic mean of 55. Their density-of-states mass, that of one band with both spins which would hold as many carriers as all their valleys do, is 16.1 mₑ. At the edge's own wavevector, the next band of its spin lies 0.02 eV higher. Among the states within 0.1 eV of the edge, that vertical distance falls to zero. The other spin's edge lies about 1.48 eV higher.", "The valence band comes within 0.02 eV of its top at a point near k = (0.03, 0, 0.4) too.", "Holes, whose edge lies at Γ: 2.75 mₑ along a, 20.5 along b and 430 normal to the ab plane, with a harmonic mean of 7.24. Their band comes within 0.02 eV of that edge at a point near k = (0.03, 0, 0.4), where the gap counts as direct. Their density-of-states mass, that of one band with both spins which would hold as many carriers as all their valleys do, is 7.96 mₑ. Two bands of one spin meet at the edge, to within 5 meV. The other spin's edge lies about 0.58 eV lower.", "The gap of these bands, 1.42 eV, is well under HSE06's, 3.30, but HSE06 can overstate the gaps of such compounds, so either may be the nearer.", "The remaining notes are on the crystal's structure and ground state.", "The crystal's relaxation moved far from the starting structure.", "The magnetic order is undecided, since the lowest states are too close to rank with confidence."], "on_the_method": {"known_error": "We have no test on magnets or on bands as narrow as its electrons' and holes', whose masses depend strongly on the functional and the U, and whose real carriers often hop as small polarons."}}, "run_times": {"this_property": ["r²SCAN+U single point with band energies, 7 runs (40 atoms, 72 k-points, spin-polarised): from 31 s (bands at 1 k-point) to 5.3 min (bands at 160 k-points) on 16 vCPUs, summing to 15 min.", "BoltzTraP2, band interpolation and Boltzmann transport (40 atoms, 8 bands, 174 irreducible k-points): 3 s on 4 vCPUs (AMD EPYC).", "Together these used 4.1 vCPU-hours."]}}